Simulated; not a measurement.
{"formula": "Ag2HgSiTeS3", "space_group": "Cm", "property": "surface energy and band edges", "of": {"face": "(1 1 1)", "terminations": ["half a plane of Ag, with S at 1.01 Å beneath it as cut", "half a plane of Ag, with S at 0.26 Å beneath it as cut"]}, "method": {"name": "r²SCAN+rVV10 on a slab", "program": "dft"}, "notes": ["The cut leaves half of one plane on each side, and a face that ends in a whole plane can have very different values.", "The cut breaks 6.0 Ag–S (2.51 to 2.57 Å), 1.7 Hg–S (2.66 Å), 1.7 Si–Te (2.53 Å) and 0.9 Ag–Te (2.85 Å) bonds per nm², besides 0.9 Ag–Ag (3.16 Å) contacts, for the two new faces together.", "The slab's two sides differ, so its energy and stress are their means, and any pair of numbers is in the order of the terminations.", "The slab is bare and stoichiometric. A learned potential (PET-OMat) chose its cut.", "The values leave out spin–orbit coupling.", "The remaining notes are on the crystal's structure and ground state.", "r²SCAN+rVV10 puts Cu's and Ag's filled d levels too high, so such a compound's gap is typically 0.6 to 1.1 eV too narrow, and can close."], "caution": "Some of these results are doubtful; see the notes after them.", "structure": {"cell": {"a": 8.231, "b": 7.89, "c": 7.065, "beta": 124.13}, "sites": [["Ag", "4b", 0, 0.2003, 0], ["Hg", "2a", 0.4474, 0, 0.4881], ["Si", "2a", 0.9356, 0, 0.4558], ["Te", "2a", 0.3026, 0, 0.7521], ["S", "2a", 0.8252, 0, 0.6646], ["S", "4b", 0.3562, 0.2822, 0.2413]], "relaxed_in": "r²SCAN+rVV10", "starting_structure": "a calculated one from the Open Quantum Materials Database", "slab": {"atoms": 96, "thickness_A": 19.5, "surface_cell": {"a": 10.59, "b": 11.4, "gamma": 104.2}}}, "values": {"mean_surface_energy_J_per_m2": null, "ionisation_energy_eV": null, "electron_affinity_eV": null}, "ground_state": {"method": "r²SCAN+rVV10", "program": "dft", "energy_above_hull_meV_per_atom": 68, "magnetic_order": "none"}, "notes_on_the_results": {"notes": ["As cut, the slab has an electric field inside, from a polar cut or from charge that passes between its sides, and it wasn't relaxed. Another termination of this face needn't have one. Such a field tilts a slab's levels, and makes its energy depend on its thickness. So its figures are unreliable, and none is given as a value."], "on_the_method": {"known_error": "None applies, since it gives no value."}}, "run_times": {"this_property": ["The learned potential PET-OMat, first guess at the structure, which DFT may not use (8 atoms): 9 s on 4 vCPUs (Intel Xeon).", "The learned potential PET-OMat, screening and relaxations of candidate slabs, 4 runs (at most 128 atoms): from 98 s (1 face) to 5.9 min (13 faces) on 16 vCPUs, summing to 11 min.", "r²SCAN+rVV10 single point, 21 runs: from 16 s (16 atoms, 84 k-points) to 5.9 min (96 atoms, 30 k-points, cell with vacuum) on 16 vCPUs (AMD EPYC), summing to 36 min.", "r²SCAN+rVV10 single point, 3 runs: from 19 s (8 atoms, 150 k-points) to 45 s (16 atoms, 84 k-points) on 4 vCPUs, summing to 91 s.", "r²SCAN+rVV10 relaxation in a fixed cell, 3 runs (12 k-points, cell with vacuum): from 2.2 min (48 atoms, 10 steps) to 3.7 min (64 atoms, 9 steps) on 16 vCPUs (AMD EPYC), summing to 8.2 min.", "r²SCAN+rVV10 single point with band energies (64 atoms, 12 k-points, bands at 17 k-points, cell with vacuum): 2.1 min on 16 vCPUs (AMD EPYC).", "r²SCAN+rVV10 single point with band energies, 2 runs (8 atoms, bands at 1 k-point): 9 s (75 k-points) and 12 s (100 k-points) on 4 vCPUs (AMD EPYC).", "HSE06 single point with band energies (8 atoms, 75 k-points, bands at 3 k-points): 24 s on 16 vCPUs (AMD EPYC).", "HSE06 single point (48 atoms, 6 k-points, cell with vacuum): 2.7 min on 16 vCPUs (AMD EPYC).", "Together these used 16 vCPU-hours.", "These runs were for 6 cuts of its faces together."]}}